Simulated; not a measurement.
{"formula": "LaV2Fe9", "space_group": "R-3m", "property": "magnetocrystalline anisotropy and orbital moments", "method": {"name": "r²SCAN with spin–orbit coupling, in the projected form, by second variation, summed by tetrahedra, without the spins' canting", "program": "dft", "known_error": "On 20 ferromagnetic metals in our tests, given their measured structures and orders, it had the measured easy direction for 16 and the anisotropy constant within a factor of two for 10, but another order can reverse its sign. r²SCAN has no unique form for spins that can tilt. On 60 random magnets with small cells, in the DFT code but with smearing, older PAW data and coarser k-meshes, the spin–orbit part in its multicollinear form, which we trust less, differed from the projected form's by a median of 21%, and had the other sign for 6."}, "notes": ["The anisotropy is for 0 K, and includes the dipolar energy. We haven't tested the orbital moments against measurements.", "The remaining notes are on the crystal's structure and ground state.", "r²SCAN puts the magnetic metals Cr, Fe and Co too low in energy beside many of their compounds, so one that has been made can seem unstable, most of all where that element is among its competing phases.", "r²SCAN can give a metal moments that are too large, or that the real one lacks, and can choose the wrong order."], "caution": "Some of these results are doubtful; see the notes after them.", "values": {"anisotropy_constant_MJ_per_m3": -0.7, "anisotropy_energy_meV_per_magnetic_atom": -0.067, "easy_plane_at_right_angles_to": "c", "direction_is_clear_of_the_k_point_error": true, "field_that_turns_it_out_of_the_plane_T": 1.6, "spin_magnetisation_T": 1.11, "orbital_moments_μB": {"spins along c": {"La": -0.008, "V": -0.055, "Fe1": 0.045, "Fe2": 0.012, "Fe3": 0.052}, "spins along a": {"La": -0.011, "V": -0.055, "Fe1": 0.055, "Fe2": 0.048, "Fe3": 0.051}}}, "structure": {"cell": {"a": 4.983, "c": 23.734}, "sites": [["La", "3a", 0, 0, 0], ["V", "6c", 0, 0, 0.1457], ["Fe", "3b", 0, 0, 0.5], ["Fe", "6c", 0, 0, 0.3331], ["Fe", "18h", 0.1662, 0.8338, 0.2456]], "relaxed_in": "r²SCAN", "starting_structure": "a guess, made by putting other elements into a known structure and scaling its cell"}, "ground_state": {"method": "r²SCAN", "program": "dft", "energy_above_hull_meV_per_atom": 163, "magnetic_order": "ferrimagnetic"}, "notes_on_the_results": {"notes": ["In the calculated order, spins are parallel out to 2.53 Å, and opposed in all of the Fe3–V pairs at 2.77 Å and in all at 2.85 Å. An element's sites are numbered as they come in the structure. The real crystal's pattern can be another.", "Spin–orbit coupling is added to the collinear state by second variation. In r²SCAN the spin moments within atomic spheres are La −0.28, V −2.45, Fe1 2.32, Fe2 2.73, Fe3 2.66 μB. The magnetic atoms are taken to be those of V, Fe1, Fe2 and Fe3.", "The spins lie in the plane at right angles to c. Along c they cost 0.067 meV per magnetic atom more, so K = −0.70 MJ/m³, to within about 0.18 from the k-points and how they are summed.", "In meV per magnetic atom, the energy along a less that along c is made of −0.040 from spin–orbit coupling in second variation with smearing, −0.034 from removing the smearing and +0.007 from the dipolar fields between the atoms (without a sample's shape). Half the change in each element's spin–orbit energy is La +0.087, V −0.007, Fe −0.121. That splits what two elements cause together equally between them, and would add up to the first part if second order were exact. The shares leave out what removing the smearing adds, so they are at best a rough guide to which element causes the anisotropy.", "Orbital moments are means over a site's atoms, projected on orthogonalised (Löwdin) atomic orbitals, in second variation, and positive where parallel to the atom's spin.", "As a magnet it has no easy axis, and so no magnetic hardness.", "The elements' parts nearly cancel, so second variation may be far off a self-consistent result.", "The dipolar part is summed over the spin density of the run without spin–orbit coupling. It leaves out each atom's field on itself, taking an atom to be all the points that lie nearest to it. With touching spheres as the atoms, it would be +0.008 meV per magnetic atom, in place of +0.007.", "In its projected form, r²SCAN sees the spin density only along the direction that is being tested, so a tilt of the spins away from that direction has no exchange field. Symmetry lets the spins cant when they lie along some of these directions. The projected form leaves out the energy of that canting, which can exceed the whole anisotropy, and reverse its sign.", "The finest k-mesh has 6,912 points. The directions' energies are summed on it by tetrahedra, which have no smearing but converge more slowly with the k-mesh. The density, the spin and orbital moments and the elements' shares have a Gaussian smearing of 0.1 eV. The PAW data and the cutoff, of 561 eV, are the defaults of the DFT code."]}, "run_times": {"this_property": ["r²SCAN single point (12 atoms, 256 k-points, spin-polarised): 69 s on 4 vCPUs (Intel Xeon).", "NumPy and SciPy, dipolar sum over the spin density: 12 s on 4 vCPUs (Intel Xeon).", "r²SCAN single point with force-theorem magnetic anisotropy, continued from the converged state, 2 runs (12 atoms, 256 k-points, spin-polarised): 11 min (2,048-point k-mesh for the non-self-consistent bands) and 23 min (6,912-point k-mesh for the non-self-consistent bands) on 4 vCPUs (Intel Xeon).", "Together these used 2.4 vCPU-hours."]}}